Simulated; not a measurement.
{"formula": "K3Pu3SnSe8", "space_group": "R-3m", "property": "relaxed structure and formation energy", "method": {"name": "r²SCAN+rVV10", "program": "dft", "known_error": "On compounds of Pa to Cm in our tests, with or without rVV10, it missed over 50 measured formation enthalpies by 0.07 to 0.08 eV per atom and 147 volumes by 2.2% on average."}, "notes": ["A learned potential took the relaxation's first steps, and DFT finished it. No distortion of lower symmetry was looked for, except any that an order of spins or orbitals brings, so the crystal may be unstable against one.", "The values with spin–orbit coupling rest on a further run, with no atom moved and the spins started along c. All the others leave it out. With Pa to Cm we haven't tested the coupling's effect on the formation energy against measurement, and it can differ much between functionals and between programs.", "The hull is built from a list of measured and predicted phases of these elements, in the same method. Most of those were relaxed by a learned potential and then loosely by DFT, which in a few left the potential's cell as it was.", "In our tests the cohesive energies of Th to Cm missed by up to 1 eV per atom.", "The density takes Pu's mass number as 244.", "The states at the Fermi level are averaged over about 0.1 eV.", "A label such as Se1 counts that element's sites, in the structure's order.", "The formation energy is relative to bcc K, distorted δ-Pu (not its usual form, antiferromagnetic in r²SCAN+rVV10, unlike the real metal), grey Sn and trigonal Se.", "Our list of phases has no other structure of this formula, so none was compared.", "A partly filled 5f shell has several states in r²SCAN, and a calculation can end in one that is up to 0.1 eV per atom above the lowest, with another gap and another ranking of the magnetic orders.", "The moments on plutonium are the spins alone, without the orbital moment, which opposes the spin and is usually as large or larger. The real moments on plutonium, and their order, may be quite different, or they may vanish. With five 5f electrons plutonium's real moment is about 1 μB at most, and with six it is zero, so a larger spin here doesn't mean a larger real moment.", "Plutonium has no stable isotope, so this crystal is radioactive.", "r²SCAN puts the filled 5f levels of plutonium too high and the empty ones too low, which can close a gap, and then makes its magnetic order unreliable.", "r²SCAN+rVV10 can give a metal moments that are too large, or that the real one lacks, and can choose the wrong order."], "caution": "Some of these results are doubtful; see the notes after them.", "values": {"formation_energy_eV_per_atom": -1.53, "energy_above_hull_meV_per_atom": 31, "cohesive_energy_eV_per_atom": 4.13, "band_gap_eV": 0.0, "states_at_fermi_level_per_eV_per_atom": 0.52, "unenhanced_sommerfeld_coefficient_mJ_per_K2_per_mol_of_atoms": 1.23, "density_g_per_cm3": 5.69, "volume_Å3_per_atom": 31.13, "magnetic_order": "ferromagnetic", "kind_of_order_is_decided_in_this_method": false, "net_moment_μB_per_formula_unit": 14.61, "formation_energy_with_spin_orbit_eV_per_atom": -1.52, "band_gap_with_spin_orbit_eV": 0.0, "states_at_fermi_level_with_spin_orbit_per_eV_per_atom": 0.63, "dimensions_of_bonding": 3, "is_polar": false, "nearest_neighbours_Å": {"Sn–Se": 2.79, "Pu–Se": 2.91, "K–Se": 3.28}, "neighbours": {"K": "6 Se (2 at 3.28 and 4 at 3.30 Å) [KSe₆ octahedron, angles 76 to 104°]", "Pu": "6 Se at 2.91 Å [PuSe₆ octahedron, angles 83 to 97°]", "Sn": "6 Se at 2.79 Å [SnSe₆ octahedron]", "Se1": "3 Pu at 2.91 Å and 3 K at 3.28 Å", "Se2": "1 Sn at 2.79 Å, 2 Pu at 2.91 Å and 2 K at 3.30 Å"}, "lowest_mixture_of_other_formulas": [{"formula": "KPuSe2", "space_group": "R-3m", "share_of_atoms": 0.533, "formation_energy_eV_per_atom": -1.837, "structure_is_from": "Alexandria"}, {"formula": "K2Sn2Se5", "space_group": "C2/c", "share_of_atoms": 0.3, "formation_energy_eV_per_atom": -0.865, "structure_is_from": "the Materials Project"}, {"formula": "Pu2Se3", "space_group": "Pnma", "share_of_atoms": 0.167, "formation_energy_eV_per_atom": -1.929, "structure_is_from": "the Materials Project"}], "energy_above_that_mixture_meV_per_atom": 31}, "structure": {"cell": {"a": 8.411, "c": 22.865}, "sites": [["K", "9d", 0.5, 0, 0.5], ["Pu", "9e", 0.5, 0, 0], ["Sn", "3a", 0, 0, 0], ["Se", "6c", 0, 0, 0.2631], ["Se", "18h", 0.1728, 0.8272, 0.5998]], "relaxed_in": "r²SCAN+rVV10", "before_relaxation": {"source": "a calculated one from the Alexandria database", "space_group": "R-3m", "cell": {"a": 8.47, "c": 23.035}, "sites": [["K", "9d", 0.5, 0, 0.5], ["Pu", "9e", 0.5, 0, 0], ["Sn", "3a", 0, 0, 0], ["Se", "6c", 0, 0, 0.2655], ["Se", "18h", 0.1638, 0.8362, 0.6002]]}}, "notes_on_the_results": {"notes": ["Another state ties with parallel spins, which are shown by convention.", "Through its 6 Se, Pu shares edges with 4 Pu and 2 Sn. Through its 6 Se, Sn shares edges with 6 Pu. That count leaves out K.", "The magnetic order is undecided, since the lowest states are too close to rank with confidence."]}, "run_times": {"relaxation_and_ground_state": ["The learned potential PET-OMat, first guess at the structure, which DFT may not use (15 atoms): 9 s on 4 vCPUs (Intel Xeon).", "r²SCAN+rVV10 single point (15 atoms, 25 k-points, spin-polarised): 2.5 min on 4 vCPUs (Intel Xeon).", "r²SCAN+rVV10 single point, 10 runs (spin-polarised): from 36 s (15 atoms, 128 k-points, light settings) to 54 min (60 atoms, 64 k-points, light settings) on 16 vCPUs (Intel Xeon), summing to 86 min.", "r²SCAN+rVV10 relaxation (15 atoms, 108 k-points, spin-polarised, 7 steps): 6.0 min on 16 vCPUs (Intel Xeon).", "r²SCAN+rVV10 single point with band energies, 3 runs (15 atoms, 6×6×6 k-mesh, spin-polarised): from 2.3 min (bands at 38 k-points) to 3.4 min (bands at 65 k-points) on 16 vCPUs (Intel Xeon), summing to 8.9 min.", "r²SCAN+rVV10 single point with density of states (15 atoms, 50 k-points, 400-point k-mesh for the density of states, spin-polarised): 61 s on 16 vCPUs (Intel Xeon).", "r²SCAN+rVV10+SOC single point with density of states (15 atoms, 50 k-points, 400-point k-mesh for the density of states): 8.4 min on 16 vCPUs (Intel Xeon).", "Together these used 29 vCPU-hours."]}}